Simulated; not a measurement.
{"material": "amorphous Ga₀.₈Al₀.₂O₀.₉₁N₀.₃₉ on 4H-SiC", "family": "amorphous insulators on GaN and silicon carbide", "design": {"channel": "4H-SiC", "host": "Ga", "guest": "Al", "share": 0.2, "nitrogen": 0.3}, "what": "one cell of amorphous Ga₀.₈Al₀.₂O₀.₉₁N₀.₃₉", "formula": "Al11Ga45N22O51", "method": "Quenched from the melt with the learned potential PET-MAD, which also gave the vibrations, and relaxed with its cell in r²SCAN (our DFT code). The gap with vibrations is from one snapshot, so its difference from the gap at rest is noisy. A gap is at Γ. It passes over one filled level for every 20 anions, and up to as many empty ones that are spread over fewer than ten atoms. The optical permittivity is from r²SCAN in VASP.", "check_against_measurements": {"summary": "Barriers for holes were compared with 18 photoemission values from three groups, mostly of simple oxides on GaN. A change of insulator within one group's values was 0.63 eV off, against 1.03 eV for predicting no change, but among the metal oxides alone it was hardly better than predicting no change. Barriers for electrons failed the same check (1.6 eV off, no better than no change), and oxynitrides, the interface's own dipole and the other properties are unchecked.", "properties": {"barrier for holes": {"bar": "missed, with an error in a change of 0.63 eV, where 0.5 was allowed and predicting no change gives 1.03", "least_change_taken_as_resolved": "0.65 eV"}}, "failed": {"barrier for electrons": "an error in a change of 1.63 eV, against a bar of 0.50 and 1.60 for predicting no change"}}, "known_limit": "Against 12 measured cases on GaN and SiC, ten of this method's conduction edges were within about 0.8 eV, as often high as low. MgO's was about 3 eV too low, and that of an oxide of Al and Ti 1.5 eV too high. So a change in the barrier for electrons between insulators was no better than predicting none.", "caveats": ["By our own rule, a cell is partly crystallised if its cations' strongest Bragg peak is over half a perfect crystal's. Glassy ones have 0.15 to 0.4 of it, and some lie between.", "The hybrid's gaps of these glasses can miss those of real films by about 2 eV either way. Silica's is 9.9 eV against a measured 8.9 (Afanas'ev and Stesmans, 2000), and MgO's barriers on GaN are 2.3 eV for holes and 0.1 for electrons, against a measured 1.2 and 2.8 (Supardan and colleagues, 2019)."], "quench_ps": 14.7, "partly_crystallised": false, "density_g_cm3": 4.831, "optical_permittivity_zz": 4.026, "gap_ev": {"r2scan": 2.244, "hse06": 3.192, "dielectric_dependent_pbe0": 3.907, "dielectric_dependent_pbe0_with_vibrations": 3.883}, "cations": {"Al": {"anions_around": 4.364, "median_bond_angstrom": 1.821}, "Ga": {"anions_around": 4.178, "median_bond_angstrom": 1.92}}, "largest_force_left_ev_angstrom": 0.048, "structure_from_learned_potential": {"lattice_angstrom": [[11.634, 0.0, 0.0], [0.0, 11.634, 0.0], [0.0, 0.0, 11.634]], "sites_fractional": [["O", 0.8882, 0.5265, 0.6851], ["Ga", 0.9069, 0.4929, 0.008], ["O", 0.8559, 0.1282, 0.5008], ["Ga", 0.399, 0.5181, 0.7074], ["O", 0.202, 0.4792, 0.4938], ["O", 0.7672, 0.7491, 0.8147], ["O", 0.1768, 0.6509, 0.1243], ["O", 0.5773, 0.6598, 0.9336], ["Al", 0.728, 0.9018, 0.7897], ["Ga", 0.769, 0.6279, 0.7126], ["O", 0.6466, 0.9925, 0.8982], ["O", 0.403, 0.6729, 0.7198], ["N", 0.6798, 0.6801, 0.5775], ["O", 0.7317, 0.9465, 0.2564], ["Ga", 0.4759, 0.7551, 0.8477], ["O", 0.5357, 0.4592, 0.0448], ["Ga", 0.197, 0.6378, 0.4678], ["O", 0.2425, 0.2392, 0.8666], ["Al", 0.8095, 0.0551, 0.3513], ["Ga", 0.4024, 0.3609, 0.0392], ["Al", 0.609, 0.4829, 0.894], ["Ga", 0.7861, 0.8104, 0.1939], ["Ga", 0.1423, 0.4861, 0.6465], ["Ga", 0.9965, 0.0415, 0.4996], ["Ga", 0.2561, 0.3797, 0.3869], ["Al", 0.0434, 0.7245, 0.8978], ["N", 0.1199, 0.3549, 0.2963], ["Ga", 0.3898, 0.8391, 0.4406], ["Ga", 0.9981, 0.788, 0.3656], ["Ga", 0.6572, 0.7032, 0.415], ["O", 0.7133, 0.429, 0.5248], ["N", 0.2506, 0.4299, 0.0263], ["O", 0.7615, 0.5332, 0.9476], ["O", 0.1142, 0.0437, 0.8104], ["Ga", 0.2689, 0.1059, 0.4671], ["O", 0.3687, 0.0369, 0.8111], ["O", 0.1526, 0.6245, 0.8642], ["O", 0.6567, 0.3329, 0.8841], ["N", 0.0377, 0.3596, 0.6557], ["Ga", 0.9975, 0.2552, 0.365], ["Ga", 0.0748, 0.792, 0.6314], ["N", 0.5551, 0.8353, 0.4346], ["N", 0.3754, 0.4367, 0.2976], ["O", 0.9022, 0.9391, 0.407], ["Ga", 0.5855, 0.9672, 0.3314], ["Ga", 0.6566, 0.4101, 0.3794], ["Ga", 0.1159, 0.2277, 0.6167], ["Ga", 0.5311, 0.0231, 0.777], ["O", 0.2728, 0.424, 0.7199], ["Ga", 0.7807, 0.018, 0.984], ["O", 0.0711, 0.0227, 0.1985], ["O", 0.2363, 0.127, 0.6322], ["O", 0.5834, 0.5634, 0.384], ["O", 0.9344, 0.396, 0.4245], ["Ga", 0.2081, 0.3256, 0.1638], ["N", 0.7343, 0.4096, 0.2456], ["Ga", 0.254, 0.7204, 0.7629], ["O", 0.2191, 0.863, 0.6944], ["O", 0.5446, 0.3013, 0.4132], ["Ga", 0.0034, 0.9121, 0.0978], ["Ga", 0.6561, 0.2698, 0.7393], ["O", 0.2442, 0.8653, 0.1787], ["Ga", 0.6083, 0.5345, 0.5864], ["Ga", 0.7498, 0.6995, 0.9679], ["Ga", 0.6015, 0.8266, 0.6014], ["O", 0.0957, 0.2379, 0.0795], ["N", 0.955, 0.7993, 0.2057], ["O", 0.8096, 0.3088, 0.694], ["N", 0.1629, 0.6514, 0.6292], ["Al", 0.0079, 0.9427, 0.8325], ["O", 0.074, 0.632, 0.3554], ["O", 0.4536, 0.4606, 0.8444], ["O", 0.2667, 0.0709, 0.3062], ["O", 0.699, 0.6612, 0.1269], ["N", 0.8867, 0.1771, 0.2599], ["N", 0.0865, 0.8622, 0.9696], ["O", 0.354, 0.9741, 0.503], ["O", 0.8588, 0.9717, 0.8429], ["Ga", 0.5409, 0.6159, 0.0867], ["O", 0.7434, 0.1715, 0.0433], ["N", 0.3217, 0.7013, 0.3862], ["N", 0.5511, 0.8621, 0.7507], ["Ga", 0.7522, 0.2575, 0.1904], ["Al", 0.3609, 0.0832, 0.1837], ["O", 0.999, 0.7937, 0.7736], ["O", 0.9558, 0.7446, 0.5187], ["Al", 0.3312, 0.1274, 0.9301], ["O", 0.3068, 0.0295, 0.043], ["O", 0.127, 0.878, 0.3988], ["N", 0.9874, 0.3905, 0.9195], ["N", 0.3283, 0.7524, 0.9288], ["Ga", 0.2936, 0.7214, 0.2177], ["Ga", 0.0178, 0.6653, 0.141], ["Al", 0.1747, 0.9557, 0.2809], ["O", 0.7836, 0.6947, 0.322], ["Ga", 0.8648, 0.8652, 0.5561], ["O", 0.4823, 0.2928, 0.6796], ["Al", 0.4534, 0.3233, 0.535], ["Ga", 0.4339, 0.5805, 0.3241], ["Ga", 0.1338, 0.3313, 0.9453], ["N", 0.7378, 0.9191, 0.6245], ["N", 0.0943, 0.1617, 0.4646], ["N", 0.3514, 0.2434, 0.1629], ["Ga", 0.2517, 0.5949, 0.99], ["Al", 0.9938, 0.1404, 0.1398], ["O", 0.9245, 0.0426, 0.0481], ["N", 0.4517, 0.2305, 0.9404], ["Ga", 0.9257, 0.3845, 0.7774], ["N", 0.9387, 0.5268, 0.1732], ["N", 0.4414, 0.6726, 0.189], ["Ga", 0.7833, 0.5574, 0.2216], ["Ga", 0.718, 0.0762, 0.5727], ["O", 0.6455, 0.524, 0.7445], ["Al", 0.2359, 0.0107, 0.7305], ["Ga", 0.383, 0.3144, 0.8047], ["O", 0.3266, 0.2612, 0.4748], ["O", 0.4796, 0.0099, 0.231], ["Ga", 0.4674, 0.3051, 0.2637], ["Ga", 0.0199, 0.4848, 0.3129], ["O", 0.4606, 0.48, 0.5633], ["O", 0.6679, 0.0759, 0.4155], ["Ga", 0.2474, 0.8762, 0.0112], ["Ga", 0.8683, 0.4049, 0.5698], ["Ga", 0.6021, 0.2309, 0.002], ["O", 0.945, 0.6566, 0.988], ["N", 0.6294, 0.1221, 0.6943], ["O", 0.7799, 0.8487, 0.0363], ["O", 0.9987, 0.9434, 0.6215], ["O", 0.588, 0.2456, 0.1711]]}, "structure_after_r2scan": {"lattice_angstrom": [[11.551, -0.021, -0.022], [-0.021, 11.434, 0.017], [-0.022, 0.017, 11.864]], "sites_fractional": [["O", 0.8905, 0.5274, 0.6875], ["Ga", 0.9049, 0.4905, 0.0081], ["O", 0.8627, 0.1239, 0.4926], ["Ga", 0.403, 0.5176, 0.7076], ["O", 0.2019, 0.4778, 0.4929], ["O", 0.7676, 0.7512, 0.8167], ["O", 0.177, 0.6491, 0.122], ["O", 0.5778, 0.6637, 0.9374], ["Al", 0.7278, 0.9061, 0.7887], ["Ga", 0.7716, 0.6305, 0.7141], ["O", 0.6461, 0.0038, 0.8936], ["O", 0.4046, 0.6749, 0.7232], ["N", 0.6839, 0.6808, 0.5798], ["O", 0.7299, 0.9482, 0.2533], ["Ga", 0.4765, 0.7579, 0.8488], ["O", 0.5366, 0.4596, 0.0439], ["Ga", 0.1957, 0.6382, 0.4679], ["O", 0.2409, 0.2391, 0.8696], ["Al", 0.8087, 0.0549, 0.3519], ["Ga", 0.4031, 0.3587, 0.0414], ["Al", 0.6083, 0.4833, 0.8946], ["Ga", 0.7839, 0.8115, 0.1901], ["Ga", 0.144, 0.4829, 0.643], ["Ga", 0.012, 0.0205, 0.4783], ["Ga", 0.2561, 0.3784, 0.3869], ["Al", 0.0432, 0.7236, 0.8977], ["N", 0.1202, 0.3534, 0.2961], ["Ga", 0.3941, 0.8388, 0.4359], ["Ga", 0.984, 0.782, 0.3648], ["Ga", 0.6645, 0.7031, 0.4197], ["O", 0.7181, 0.4275, 0.5268], ["N", 0.2517, 0.4303, 0.0271], ["O", 0.7592, 0.533, 0.9501], ["O", 0.1139, 0.0459, 0.8112], ["Ga", 0.2684, 0.1057, 0.4658], ["O", 0.3687, 0.0385, 0.8111], ["O", 0.1536, 0.6248, 0.8634], ["O", 0.6561, 0.331, 0.8827], ["N", 0.0347, 0.3563, 0.6514], ["Ga", 0.9952, 0.252, 0.3659], ["Ga", 0.0734, 0.7905, 0.6347], ["N", 0.5592, 0.8346, 0.4373], ["N", 0.3748, 0.4375, 0.2971], ["O", 0.89, 0.9275, 0.4062], ["Ga", 0.5866, 0.9661, 0.3312], ["Ga", 0.6583, 0.4097, 0.3845], ["Ga", 0.1076, 0.219, 0.611], ["Ga", 0.5305, 0.0276, 0.7722], ["O", 0.2722, 0.4266, 0.7216], ["Ga", 0.7803, 0.0205, 0.9822], ["O", 0.0705, 0.0267, 0.196], ["O", 0.2328, 0.1236, 0.6301], ["O", 0.5859, 0.5645, 0.3875], ["O", 0.9344, 0.3957, 0.4242], ["Ga", 0.2078, 0.3284, 0.1647], ["N", 0.7293, 0.4094, 0.2495], ["Ga", 0.2537, 0.7179, 0.7622], ["O", 0.2205, 0.8629, 0.6982], ["O", 0.5432, 0.3014, 0.4163], ["Ga", 0.0037, 0.9133, 0.0978], ["Ga", 0.6582, 0.2701, 0.7398], ["O", 0.2392, 0.8642, 0.1799], ["Ga", 0.6133, 0.5322, 0.5899], ["Ga", 0.7483, 0.7016, 0.9673], ["Ga", 0.6029, 0.8281, 0.6031], ["O", 0.0933, 0.2421, 0.0805], ["N", 0.9531, 0.7989, 0.2029], ["O", 0.811, 0.3065, 0.6958], ["N", 0.1642, 0.6509, 0.6276], ["Al", 0.0087, 0.9447, 0.8406], ["O", 0.0715, 0.6333, 0.356], ["O", 0.4532, 0.4637, 0.8459], ["O", 0.2682, 0.0717, 0.3052], ["O", 0.7012, 0.6639, 0.1291], ["N", 0.8851, 0.1764, 0.2588], ["N", 0.0858, 0.8626, 0.9712], ["O", 0.3535, 0.9727, 0.4989], ["O", 0.859, 0.9754, 0.8436], ["Ga", 0.5407, 0.6177, 0.0878], ["O", 0.744, 0.1738, 0.0452], ["N", 0.3195, 0.7022, 0.3834], ["N", 0.5543, 0.8639, 0.7512], ["Ga", 0.7489, 0.2566, 0.1924], ["Al", 0.3617, 0.0818, 0.1836], ["O", 0.0004, 0.7963, 0.7759], ["O", 0.9539, 0.7397, 0.5213], ["Al", 0.3305, 0.1257, 0.9305], ["O", 0.308, 0.0285, 0.0435], ["O", 0.1102, 0.8926, 0.3964], ["N", 0.9866, 0.3903, 0.9178], ["N", 0.3304, 0.7522, 0.9315], ["Ga", 0.293, 0.7186, 0.217], ["Ga", 0.0174, 0.6644, 0.1384], ["Al", 0.1723, 0.9584, 0.2782], ["O", 0.7892, 0.694, 0.3244], ["Ga", 0.8654, 0.8645, 0.5596], ["O", 0.477, 0.2945, 0.6835], ["Al", 0.454, 0.3213, 0.5388], ["Ga", 0.437, 0.5822, 0.3253], ["Ga", 0.1336, 0.3319, 0.9474], ["N", 0.74, 0.9223, 0.6271], ["N", 0.0961, 0.1581, 0.4603], ["N", 0.3522, 0.2442, 0.1634], ["Ga", 0.2539, 0.5959, 0.9886], ["Al", 0.9904, 0.1442, 0.1392], ["O", 0.9256, 0.0452, 0.0452], ["N", 0.451, 0.2306, 0.9419], ["Ga", 0.9283, 0.3839, 0.7766], ["N", 0.9379, 0.5234, 0.172], ["N", 0.4444, 0.6755, 0.192], ["Ga", 0.7839, 0.5572, 0.2237], ["Ga", 0.7228, 0.0799, 0.5686], ["O", 0.6462, 0.5256, 0.7468], ["Al", 0.2349, 0.0122, 0.732], ["Ga", 0.3807, 0.3157, 0.8081], ["O", 0.327, 0.2611, 0.4763], ["O", 0.4766, 0.0003, 0.2321], ["Ga", 0.4687, 0.3055, 0.2653], ["Ga", 0.0187, 0.4834, 0.3114], ["O", 0.4632, 0.4814, 0.5656], ["O", 0.6674, 0.0766, 0.4146], ["Ga", 0.2477, 0.8742, 0.0134], ["Ga", 0.8746, 0.4026, 0.5714], ["Ga", 0.6021, 0.2292, 0.0008], ["O", 0.9455, 0.6561, 0.9885], ["N", 0.6259, 0.1257, 0.6836], ["O", 0.7763, 0.8528, 0.0346], ["O", 0.0042, 0.9424, 0.6127], ["O", 0.5858, 0.2419, 0.1719]]}, "run_times": ["r²SCAN and HSE06 on the channel's crystal in our DFT code (8 atoms): 8 s on 16 vCPUs (Intel Xeon).", "melt, quench and vibrations of the glass with PET-MAD, 6 runs (129 atoms): 1,604 to 1,886 s each on 4 vCPUs (Intel Xeon).", "r²SCAN relaxation of the glass in our DFT code, 6 runs (129 atoms): 150 to 509 s each on 16 vCPUs (Intel Xeon).", "levels of the glass in our DFT code, once with HSE06 and twice with dielectric-dependent PBE0, 6 runs (129 atoms): 658 to 970 s each on 16 vCPUs (Intel Xeon).", "melt and quench of the insulator on the channel with PET-MAD, 10 runs (305 atoms): 667 to 1,533 s each on 16 vCPUs (AMD EPYC, Intel Xeon).", "r²SCAN relaxation of the stack in our DFT code, 10 runs (401 atoms): 176 to 958 s each on 16 vCPUs (Intel Xeon)."]}